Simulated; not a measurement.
{"formula": "Cs2Tl2PtO6", "space_group": "C2/m", "property": "band gap under pressure", "method": {"name": "r²SCAN, from cells of slightly less and more volume with the shape and atoms relaxed, at 0 K", "program": "dft", "known_error": "In our tests of r²SCAN on nine mostly stiff crystals without moments, the gap's dE/d ln V was on average 1.0 eV from the measured one and its dE/dP 7 meV per GPa, though a soft crystal's error per GPa can be many times that."}, "notes": ["The slopes leave out spin–orbit coupling, which can change them.", "The remaining notes are on the crystal's structure and ground state.", "In our tests on compounds of Rh, Ir, Pd, Pt or Au with oxygen or a halogen, the gap in r²SCAN was typically 30 to 50% narrower than HSE06's, which may itself be too wide."], "values": {"gap_slope_with_pressure_meV_per_GPa": 40.7, "gap_slope_with_log_volume_eV": -2.78, "least_direct_gap_slope_with_log_volume_eV": -2.54, "hydrostatic_bulk_modulus_GPa": 68.3}, "structure": {"cell": {"a": 5.912, "b": 10.099, "c": 7.042, "beta": 106.56}, "sites": [["Cs", "4g", 0, 0.1684, 0], ["Tl", "4h", 0, 0.3346, 0.5], ["Pt", "2c", 0, 0, 0.5], ["O", "4i", 0.2388, 0, 0.3438], ["O", "8j", 0.2006, 0.1474, 0.6576]], "relaxed_in": "r²SCAN", "starting_structure": "a guess, made by putting other elements into another crystal's structure, and relaxing or resizing it with learned potentials"}, "ground_state": {"method": "r²SCAN", "program": "dft", "energy_above_hull_meV_per_atom": 0, "band_gap_eV": 1.56, "band_gap_with_spin_orbit_eV": 1.48, "magnetic_order": "none"}, "notes_on_the_results": {"notes": ["With 2% less and more volume (steps of 0.02 in ln V), and the shape and atoms relaxed, the pressure changes by +1.44 and −1.29 GPa, which is a bulk modulus of 68.3 GPa. Each 1% of volume changes a by 0.23%, b by 0.23% and c by 0.46%, and the angles too.", "The r²SCAN gap changes by +56 meV when squeezed and by −55 meV when stretched, so dE/d ln V is −2.78 eV and dE/dP is 40.7 meV per GPa.", "The least direct gap changes by +51 meV when squeezed and by −51 meV when stretched, so its dE/d ln V is −2.54 eV and its dE/dP is 37.2 meV per GPa."]}, "run_times": {"this_property": ["r²SCAN relaxation in a fixed cell, 7 runs (11 atoms, 192 k-points): from 5 s (2 steps) to 23 s (4 steps) on 16 vCPUs, summing to 2.0 min.", "r²SCAN single point with band energies, 3 runs (11 atoms, 48 k-points, bands at 59 k-points): 18 s each on 4 vCPUs (Intel Xeon), summing to 54 s.", "Together these used 35 vCPU-minutes."]}}